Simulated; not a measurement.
{"formula": "La3NiPt2Sn3", "space_group": "P-62m", "property": "relaxed structure and formation energy", "method": {"name": "r²SCAN", "program": "our DFT code", "known_error": "On alloys and other crystals with few anions or none in our tests, it missed measured formation enthalpies by 0.05 eV per atom and volumes by 1.5% on average. Its competing phases and elements may have used any of our builds. Put on one zero, their energies agreed within 0.13 meV per atom in nine of ten, but about one magnetic run in fifty ended in another state."}, "notes": ["A learned potential took the relaxation's first steps, and DFT finished it. No distortion of lower symmetry was looked for, except any that an order of spins or orbitals brings, so the crystal may be unstable against one.", "The values with spin–orbit coupling rest on a further run, with no atom moved. All the others leave it out. In our tests on six compounds, our DFT code and VASP differed by 0.01 eV per atom on average in the coupling's effect on the formation energy.", "The hull is built from a list of measured and predicted phases of these elements, in the same method. Most of those were relaxed by a learned potential and then loosely by DFT, which in a few left the potential's cell as it was.", "In our tests the cohesive energies of 22 transition metals missed by 0.4 eV per atom on average, and a compound carries its elements' errors in proportion.", "The states at the Fermi level are averaged over about 0.1 eV.", "The formation energy is relative to double hcp La, ferromagnetic fcc Ni, fcc Pt and grey Sn.", "Our list of phases has no other structure of this formula, so none was compared.", "r²SCAN puts grey tin, the reference for Sn, about 0.1 eV per atom too far below white tin, the metal (against the real difference in Mehl et al., arXiv:2010.07168). So a metal's formation energy can be about 0.1 eV too high for each Sn atom, as our fit to measured intermetallics also finds, with a wide scatter. That changes its energy above the hull only where elemental Sn is a competing phase."], "values": {"formation_energy_eV_per_atom": -1.017, "energy_above_hull_meV_per_atom": 0, "cohesive_energy_eV_per_atom": 5.19, "band_gap_eV": 0.0, "states_at_fermi_level_per_eV_per_atom": 0.32, "unenhanced_sommerfeld_coefficient_mJ_per_K2_per_mol_of_atoms": 0.76, "density_g_per_cm3": 9.64, "volume_Å3_per_atom": 23.39, "magnetic_order": "none", "formation_energy_with_spin_orbit_eV_per_atom": -1.002, "band_gap_with_spin_orbit_eV": 0.0, "states_at_fermi_level_with_spin_orbit_per_eV_per_atom": 0.33, "dimensions_of_bonding": 3, "is_polar": false, "nearest_neighbours_Å": {"Ni–Sn": 2.75, "Pt–Sn": 3.0, "La–Pt": 3.1}, "neighbours": {"La": "4 Pt at 3.10 Å, 1 Ni at 3.19 Å, 6 Sn (2 at 3.38 and 4 at 3.45 Å) and 6 La (4 at 4.01 and 2 at 4.11 Å)", "Ni": "6 Sn at 2.75 Å and 3 La at 3.19 Å", "Pt": "3 Sn at 3.00 Å and 6 La at 3.10 Å", "Sn": "2 Ni at 2.75 Å, 2 Pt at 3.00 Å, 2 Sn at 3.16 Å and 6 La (2 at 3.38 and 4 at 3.45 Å)"}, "lowest_mixture_of_other_formulas": [{"formula": "LaPtSn", "space_group": "P-62m", "share_of_atoms": 0.667, "formation_energy_eV_per_atom": -1.159, "structure_is_from": "the Materials Project"}, {"formula": "La4Ni2Sn5", "space_group": "C2/m", "share_of_atoms": 0.213, "formation_energy_eV_per_atom": -0.776, "structure_is_by_analogy": true}, {"formula": "LaNi5", "space_group": "P6/mmm", "share_of_atoms": 0.087, "formation_energy_eV_per_atom": -0.235, "structure_is_from": "the Materials Project"}, {"formula": "La4Sn3", "space_group": "I-43d", "share_of_atoms": 0.034, "formation_energy_eV_per_atom": -0.931, "structure_is_by_analogy": true}], "energy_above_that_mixture_meV_per_atom": -28}, "structure": {"cell": {"a": 7.695, "c": 4.105}, "sites": [["La", "3f", 0.414, 0, 0], ["Ni", "1a", 0, 0, 0], ["Pt", "2d", "1/3", "2/3", 0.5], ["Sn", "3g", 0.7629, 0, 0.5]], "relaxed_in": "r²SCAN", "before_relaxation": {"source": "a calculated one from the Open Quantum Materials Database", "space_group": "P-62m", "cell": {"a": 7.722, "c": 4.118}, "sites": [["La", "3f", 0.4114, 0, 0], ["Ni", "1a", 0, 0, 0], ["Pt", "2d", "1/3", "2/3", 0.5], ["Sn", "3g", 0.7603, 0, 0.5]]}}, "notes_on_the_results": {"notes": ["The relaxed crystal is itself among the listed phases, one from OQMD.", "No lower state came from starting with parallel or opposed spins."]}, "run_times": {"relaxation_and_ground_state": ["The learned potential PET-OMat, first guess at the structure, which DFT may not use (9 atoms): 9 s on 4 vCPUs (AMD EPYC).", "Our DFT code, r²SCAN single point, 9 runs (9 atoms): from 12 s (250 k-points, light settings) to 32 s (588 k-points) on 4 vCPUs (AMD EPYC), summing to 3.0 min.", "Our DFT code, r²SCAN single point, 3 runs (18 atoms, spin-polarised, light settings): from 18 s (5×5×5 k-mesh) to 52 s (162 k-points) on 16 vCPUs (AMD EPYC), summing to 1.8 min.", "Our DFT code, r²SCAN relaxation (9 atoms, 225 k-points, 5 steps): 26 s on 4 vCPUs (AMD EPYC).", "Our DFT code, r²SCAN single point with band energies (9 atoms, 250 k-points, bands at 120 k-points): 15 s on 16 vCPUs (AMD EPYC).", "Our DFT code, r²SCAN single point with density of states (9 atoms, 112 k-points, 896-point k-mesh for the density of states): 20 s on 4 vCPUs (AMD EPYC).", "Our DFT code, r²SCAN+SOC single point with density of states (9 atoms, 112 k-points, 896-point k-mesh for the density of states): 29 s on 16 vCPUs (AMD EPYC).", "Together these used 57 vCPU-minutes."]}}